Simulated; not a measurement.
{"formula": "CaLaIrO6", "space_group": "P-31c", "property": "lattice thermal conductivity", "of": {"temperature_K": 300}, "method": {"name": "harmonic phonons by finite displacements in r²SCAN", "program": "Our DFT code for the forces and phonopy 4.13 for the interpolation, with our own scripts for the force constants and sums", "known_error": "In our tests of r²SCAN, 11 of 136 crystals with a measured structure had an imaginary mode, and in 7 crystals whose lowest mode was at 20i to 73i cm⁻¹, VASP's lay within 9 cm⁻¹ of it."}, "notes": ["The electrons are smeared by 0.15 eV, which weakens any anomaly that comes from the Fermi surface.", "The k-points can move a metal's low modes far: in our tests a denser mesh raised one by half in one metal, and made a large imaginary one real in another.", "The spectrum is that of this magnetic state, and weak moments that the real metal lacks could hide an instability.", "The values leave out spin–orbit coupling.", "The remaining notes are on the crystal's structure and ground state.", "Without a U, r²SCAN can turn an insulating oxide or halide with moments into a metal.", "The magnetic orders were compared without spin–orbit coupling, which is strong on Ir, and can change which is lowest.", "r²SCAN can give a metal moments that are too large, or that the real one lacks, and can choose the wrong order."], "caution": "The crystal's structure or ground state is in some doubt; see the notes after the results.", "structure": {"cell": {"a": 5.559, "c": 9.825}, "sites": [["Ca", "2c", "1/3", "2/3", 0.25], ["La", "2b", 0, 0, 0], ["Ir", "2d", "2/3", "1/3", 0.25], ["O", "12i", 0.0548, 0.3855, 0.6396]], "relaxed_in": "r²SCAN", "starting_structure": "a calculated one from the Alexandria database"}, "values": {"conductivity_W_per_m_K": null}, "ground_state": {"method": "r²SCAN", "program": "our DFT code", "energy_above_hull_meV_per_atom": 109, "magnetic_order": "ferromagnetic"}, "notes_on_the_results": {"notes": ["No conductivity was calculated, since the Boltzmann equation needs every phonon to be real.", "There are imaginary modes at 2 of the 4 wavevectors that were calculated. The lowest calculated mode is 35i cm⁻¹ at M. It has 56% of its kinetic energy on La, 19% on Ca and 17% on O. So in r²SCAN the crystal would distort at 0 K, but that functional can invent such a mode in a magnetic metal. In our test it gave a stable ferromagnet (hcp Co) a mode of about 250i cm⁻¹ in two codes, where PBEsol has a real one at 266 cm⁻¹.", "The remaining notes are on the crystal's structure and ground state.", "The Ir ions lie on a symmetry axis and, by a rough count from the net moment, may have their d level partly filled. Uniform strains that split it led to no clearly lower state, but no run started from a Jahn–Teller distortion that alternates from ion to ion. So r²SCAN could have missed a gap that needs such a distortion, or an order of the orbitals or charges."]}, "run_times": {"this_property": ["Our DFT code, r²SCAN single point, 91 runs (spin-polarised): from 11 s (18 atoms, 192 k-points) to 8.6 min (36 atoms, 216 k-points) on 16 vCPUs, summing to 4.3 h.", "phonopy, phonon spectrum and thermal properties from given force constants (18 atoms): 3 s on 4 vCPUs (AMD EPYC).", "phonopy, phonon density of states from given force constants (18 atoms): 1 s on 4 vCPUs (AMD EPYC).", "Together these used 69 vCPU-hours."]}}